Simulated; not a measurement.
{"formula": "Gd2GeO5", "space_group": "P2_1/c", "property": "surface energy and band edges", "of": {"face": "(1 0 -1)", "termination": "O, with O at 0.37 Å and O at 0.46 Å beneath it as cut"}, "method": {"name": "r²SCAN on a slab, with HSE06 for the band edges that are marked so", "program": "dft", "known_error": "Magnets with a gap are untested, and on ten faces of other crystals ionisation energies were on average 0.8 eV too low in r²SCAN and 0.4 eV off in HSE06, and up to 1.7 and 1.1 too low."}, "notes": ["The slab was started in the crystal's magnetic order, and no other was tried at the face.", "The band edges are the crystal's own, and leave out the face's states in the gap.", "The moments are sizes, for each element's outermost atoms, however deep those lie. Each is within a sphere whose radius is about 0.4 of its atom's shortest bond, so a change in that bond at the face changes the value by that alone.", "The cut breaks 14.0 Gd–O (2.29 to 2.53 Å) bonds per nm², for the two new faces together.", "The slab's atoms weren't shaken in DFT, so any distortion that orders the orbitals at the face may have been missed. In our tests with a U on six faces whose ions have a choice of orbitals, shaking lowered two surface energies, by 12 and 23%.", "The slab is bare and stoichiometric. A learned potential (PET-OMat, with Tb for Gd) chose its cut and starting positions, from which r²SCAN relaxed it, with its middle held. A reconstruction may have been missed.", "The remaining notes are on the crystal's structure and ground state.", "The gap in r²SCAN is typically 20 to 30% too narrow, by our tests.", "r²SCAN can choose the wrong magnetic order, or give one to a crystal that really has none."], "caution": "The crystal's structure or ground state is in some doubt; see the notes after the results.", "structure": {"cell": {"a": 9.333, "b": 7.087, "c": 6.841, "beta": 104.98}, "sites": [["Gd", "4e", 0.0256, 0.127, 0.2313], ["Gd", "4e", 0.3671, 0.1356, 0.0446], ["Ge", "4e", 0.3018, 0.5911, 0.0232], ["O", "4e", 0.1099, 0.635, 0.9928], ["O", "4e", 0.1105, 0.1171, 0.9332], ["O", "4e", 0.2848, 0.0816, 0.3275], ["O", "4e", 0.3908, 0.7034, 0.494], ["O", "4e", 0.39, 0.0599, 0.7194]], "relaxed_in": "r²SCAN", "starting_structure": "a calculated one from the Materials Project", "slab": {"atoms": 96, "thickness_A": 18.4, "surface_cell": {"a": 7.09, "b": 10.04, "gamma": 90.0}}}, "values": {"surface_energy_J_per_m2": 0.78, "ionisation_energy_eV": 6.67, "electron_affinity_eV": 2.15, "ionisation_energy_hse06_eV": 7.41, "electron_affinity_hse06_eV": 1.78, "gap_at_face_eV": 4.34, "filled_surface_states_above_valence_top_eV": 0.18, "tensile_surface_stress_averaged_over_directions_N_per_m": 2.2, "outer_atoms_move_out_from_slab_middle_A": {"O": -0.07}, "moment_within_spheres_of_topmost_atoms_μB": {"Gd": 6.84}, "their_moment_within_spheres_in_the_crystal_μB": {"Gd": 6.86}}, "ground_state": {"method": "r²SCAN", "program": "dft", "energy_above_hull_meV_per_atom": 0, "magnetic_order": "antiferromagnetic", "kind_of_order_is_decided_in_this_method": false}, "notes_on_the_results": {"notes": ["The remaining notes are on the crystal's structure and ground state.", "The magnetic order is undecided, since the lowest states are too close to rank with confidence."]}, "run_times": {"this_property": ["The learned potential PET-OMat, first guess at the structure, which DFT may not use (32 atoms): 10 s on 4 vCPUs (Intel Xeon).", "The learned potential PET-OMat, screening and relaxations of candidate slabs, 4 runs: from 1.7 min (at most 96 atoms, 1 face) to 11 min (at most 200 atoms, 5 faces) on 16 vCPUs, summing to 25 min.", "r²SCAN relaxation in a fixed cell, 6 runs (spin-polarised, cell with vacuum): from 11 min (64 atoms, 9 k-points, 6 steps) to 58 min (96 atoms, 6 k-points, 8 steps) on 16 vCPUs (AMD EPYC), summing to 2.6 h.", "r²SCAN single point, 12 runs (spin-polarised): from 41 s (32 atoms, 3×3×3 k-mesh) to 13 min (96 atoms, 9 k-points, cell with vacuum) on 16 vCPUs (AMD EPYC), summing to 48 min.", "r²SCAN single point with band energies, 4 runs (spin-polarised): from 43 s (32 atoms, 18 k-points, bands at 1 k-point) to 32 min (96 atoms, 9 k-points, bands at 17 k-points, cell with vacuum) on 16 vCPUs (AMD EPYC), summing to 86 min.", "r²SCAN single point with band energies (32 atoms, 12 k-points, bands at 1 k-point, spin-polarised): 87 s on 4 vCPUs (AMD EPYC).", "HSE06 single point with band energies (32 atoms, 12 k-points, bands at 2 k-points, spin-polarised): 4.8 min on 16 vCPUs (AMD EPYC).", "HSE06 single point, unfinished (64 atoms, 4 k-points, spin-polarised, cell with vacuum): 5.0 h on 16 vCPUs (AMD EPYC).", "HSE06 single point, 2 runs (64 atoms, 4 k-points, spin-polarised, cell with vacuum): 57 to 63 min each on 32 vCPUs (AMD EPYC).", "Together these used 230 vCPU-hours.", "These runs were for 3 cuts of its faces together."]}}